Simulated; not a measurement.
{"formula": "MgVO(AsO4)", "space_group": "P2_12_12_1", "property": "magnetic ground state among collinear orders", "method": {"name": "r²SCAN", "program": "dft", "known_error": "On insulators without a U in our tests, it told rightly whether a magnet has a net moment or is an antiferromagnet in 124 of 135, missed measured ordered moments by 0.4 μB on average, and gave an order to 9 of 22 that really have none. Its competing phases and elements may have used any of our builds. Put on one zero, their energies agreed within 0.13 meV per atom in nine of ten, but about one magnetic run in fifty ended in another state."}, "notes": ["The moments are spins alone, and a site's is that within a sphere whose radius is about 0.4 of its atom's shortest bond."], "caution": "Some of these results are doubtful; see the notes after them.", "structure": {"cell": {"a": 6.031, "b": 8.139, "c": 8.254}, "sites": [["Mg", "4a", 0.1242, 0.162, 0.3217], ["V", "4a", 0.2417, 0.7566, 0.4915], ["As", "4a", -0.0014, 0.076, 0.6909], ["O", "4a", -0.0009, 0.1507, 0.1058], ["O", "4a", 0.011, 0.3824, 0.8862], ["O", "4a", 0.0256, 0.2109, 0.5403], ["O", "4a", 0.2381, 0.6257, 0.7112], ["O", "4a", 0.2207, 0.0649, 0.8196]], "relaxed_in": "r²SCAN", "starting_structure": "a calculated one from the Materials Project"}, "values": {"magnetic_order": "antiferromagnetic", "kind_of_order_is_decided_in_this_method": true, "net_moment_μB_per_formula_unit": 0.0, "site_moments_μB": {"V": [1.44, -1.44]}, "list_of_orders": [{"order": "parallel spins", "energy_meV_per_magnetic_atom": 0}, {"order": "spins opposed in none of the V–V pairs at 3.05 Å and half at 5.70 Å", "energy_meV_per_magnetic_atom": 0.3}, {"order": "spins opposed in none of the V–V pairs at 3.05 Å and all at 5.70 Å", "energy_meV_per_magnetic_atom": 0.7}, {"order": "the ground state's order (spins opposed in half of the V–V pairs at 3.05 Å and all at 5.70 Å)", "energy_meV_per_magnetic_atom": 3.2}, {"order": "spins opposed in all of the V–V pairs at 3.05 Å and none at 5.70 Å", "energy_meV_per_magnetic_atom": 10.5}]}, "ground_state": {"method": "r²SCAN", "program": "dft", "energy_above_hull_meV_per_atom": 167}, "notes_on_the_results": {"notes": ["By their coarse meshes of k-points, the list's energies can be several meV off.", "Spins are opposed in half of the V–V pairs at 3.02 Å. The spins form (110) layers 2.5 Å apart, two up and two down.", "This is the lowest state found from 16 collinear starts. The list's distances and energies, per V, are from rougher runs with fewer k-points, on the structure relaxed from parallel spins. With the two compared states relaxed and with the full k-points, this state lies 2.4 meV per V below parallel spins. The list leaves out further states, from +3.3 up.", "In its magnetic order, a distortion shifts atoms by up to 0.03 Å, which is averaged out in the structure that is given.", "Without a U, the gap in r²SCAN of a compound with moments on an open d shell can be several times too narrow."]}}